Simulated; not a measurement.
{"formula": "HfGeTe", "space_group": "P4/nmm", "property": "band gap", "method": {"name": "HSE06, without phonons or spin–orbit coupling, but for the values that name the coupling", "program": "dft", "known_error": "In our tests HSE06 closed several narrow gaps, of up to 0.3 eV, and an optical one of 0.75 eV. A zero can also be false where the real crystal has a lower symmetry."}, "notes": ["The calculation keeps the crystal's symmetry, so it could miss a gap that needs orbitals or charges to order, or atoms to pair."], "values": {"band_gap_eV": 0.0, "band_gap_with_spin_orbit_eV": 0.0}, "structure": {"origin_choice": 2, "cell": {"a": 3.721, "c": 9.908}, "sites": [["Hf", "2c", 0.25, 0.25, 0.214], ["Ge", "2a", 0.75, 0.25, 0], ["Te", "2c", 0.25, 0.25, 0.6526]], "relaxed_in": "r²SCAN+rVV10", "starting_structure": "a calculated one from the Materials Project"}, "ground_state": {"method": "r²SCAN+rVV10", "program": "dft", "energy_above_hull_meV_per_atom": 0, "band_gap_eV": 0.0, "band_gap_with_spin_orbit_eV": 0.0, "magnetic_order": "none"}, "notes_on_the_results": {"notes": ["When HSE06 is made self-consistent with spin–orbit coupling, any gap is still under 0.05 eV."]}, "run_times": {"this_property": ["HSE06 single point with band energies (6 atoms, 147 k-points, bands at 8 k-points): 2.9 min on 16 vCPUs (Intel Xeon).", "HSE06+SOC single point with band energies (6 atoms, 147 k-points, bands at 2 k-points): 2.7 min on 32 vCPUs (AMD EPYC).", "Together these used 2.2 vCPU-hours."]}}